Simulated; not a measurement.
{"formula": "LiGaCr4Se8", "space_group": "F-43m", "property": "effective masses", "method": {"name": "r²SCAN without spin–orbit coupling or phonons, as the bare bands' conductivity masses, averaged over each edge's carriers at 300 K", "program": "The DFT code and BoltzTraP2 26.3.1", "known_error": "We have no test on magnets or on bands as narrow as its holes', whose masses depend strongly on the functional, and whose real carriers often hop as small polarons."}, "notes": ["The distance to the next band is the least at one k-point, among the states within 0.1 eV of the edge.", "A density-of-states mass is that of one band with both spins which would hold as many carriers.", "Spin–orbit coupling splits a degenerate valence top, and in our tests on nine cubic crystals made the holes' density-of-states mass 1.8 times lighter.", "The moments are held in their order, which a real crystal may have lost at 300 K. Another order, even of nearly the same energy, can halve or double a heavy mass.", "The remaining notes are on the crystal's structure and ground state.", "r²SCAN can choose the wrong magnetic order, or give one to a crystal that really has none."], "caution": "Some of these results are doubtful; see the notes after them.", "values": {"electron_mass_mₑ": 0.21, "electron_density_of_states_mass_mₑ": 0.12, "effective_density_of_conduction_states_at_300_K_per_cm3": 1.1e+18, "conduction_bottom_at": "Γ", "distance_to_the_next_conduction_band_of_its_spin_eV": 1.31, "distance_to_the_conduction_bottom_of_the_other_spin_eV": 0.55, "hole_mass_mₑ": 4.1, "hole_density_of_states_mass_mₑ": 7.0, "effective_density_of_valence_states_at_300_K_per_cm3": 4.7e+20, "valence_top_at": "Γ", "distance_to_the_next_valence_band_of_its_spin_eV": 0.0, "distance_to_the_valence_top_of_the_other_spin_eV": 0.11}, "structure": {"cell": {"a": 10.572}, "sites": [["Li", "4a", 0, 0, 0], ["Ga", "4c", 0.25, 0.25, 0.25], ["Cr", "16e", 0.6295, 0.6295, 0.6295], ["Se", "16e", 0.3839, 0.3839, 0.3839], ["Se", "16e", 0.8646, 0.8646, 0.8646]], "relaxed_in": "r²SCAN", "starting_structure": "a calculated one, made by putting other elements into a structure from the Materials Project or the Crystallography Open Database and relaxing it with the learned potential PET-OMat"}, "ground_state": {"method": "r²SCAN", "program": "dft", "energy_above_hull_meV_per_atom": 0, "magnetic_order": "ferromagnetic"}, "notes_on_the_results": {"notes": ["Three bands of one spin meet at the valence top, to within 5 meV.", "The gap of these bands, 0.34 eV, is well under HSE06's, 0.69, but HSE06 can overstate the gaps of such compounds, so either may be the nearer.", "The real crystal may be a metal, without these band edges.", "The remaining notes are on the crystal's structure and ground state.", "The gap depends on the magnetic order: on the k-points of the final runs in r²SCAN, an order with opposed spins at +2.0 meV per Cr has a gap about 0.6 eV wider than the given order's.", "Without a U, the gap in r²SCAN of a compound with moments on an open d shell can be several times too narrow."]}, "run_times": {"this_property": ["r²SCAN single point with band energies, 6 runs (14 atoms, 128 k-points, spin-polarised): from 18 s (bands at 21 k-points) to 2.6 min (bands at 320 k-points) on 16 vCPUs, summing to 6.3 min.", "r²SCAN single point with band energies (14 atoms, 128 k-points, bands at 1 k-point, spin-polarised): 33 s on 4 vCPUs (Intel Xeon).", "BoltzTraP2, band interpolation and Boltzmann transport (14 atoms, 7 bands, 196 irreducible k-points): 8 s on 4 vCPUs (AMD EPYC).", "Together these used 1.7 vCPU-hours."]}}